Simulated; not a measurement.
{"material": "amorphous Zn₆₂In₃₈ oxide", "family": "amorphous oxide semiconductors", "design": {"base": "In", "second": "Zn", "second_percent": 62, "third": null, "third_percent": 0, "fourth": null, "fourth_percent": 0}, "nominal_atomic_percent": {"In": 17.35, "O": 54.34, "Zn": 28.31}, "method": "One cell of this glass, which learned potentials quenched from the melt and DFT then relaxed. One cell's values scatter about the glass's. Springs kept the hot anions from pairing. So fast a quench leaves more disorder than a real glass has, and the composition may really crystallise or unmix. VASP then calculated the cells in r²SCAN+rVV10 at one k-point, without spin. A cell counts as relaxed if no force is over 0.15 eV/Å. A learned potential proposes how the ions follow a strain or a field, and directions in which it slides are pinned. That can leave one cell's modulus a fifth too high. The moduli are Voigt's averages, an upper bound. Neighbours are counted within 1.32 times the cation's usual distance to its three nearest anions, and their means are over the cations. The mean bond length averages each kind of bond's median. The formation energy is from the elements' crystals and molecules, whose runs had their own cutoff and k-meshes, with no correction. The electrons' responses are plain r²SCAN's. The spectrum is of independent electrons on a finer mesh, with the empty bands raised by HSE06's shift. Tauc's line is fitted where α is 30,000 to 200,000 per cm, and no gap is given where it ends well below the cells' lowest transitions. The index is at 633 nm, from ε∞ in a finite field, with that spectrum's dispersion.", "check_against_measurements": {"summary": "Against measurements on dense films and bulk glasses of oxides and oxynitrides, this method's mean error, and its root-mean-square error in a change, were: density 1% low and 5% (45 cases); Young's modulus 18% low and 21% (29 cases); index 1% high and 3% (34 cases); dielectric constant κ 3% low and 37% (76 cases); Tauc gap 13% low and 23% (31 cases, and 1 with no value). Over amorphous materials of all sorts, they were 1% high and 2% for 50 bond lengths, and 1% high and 13% for 53 coordination numbers. No formation energy or thermal conductivity was compared.", "properties": {"density": {"bar": "met", "least_change_taken_as_resolved": "12%"}, "Young's modulus": {"bar": "missed, with an error in a change of 21% (23% among films), against a bar of 11% and 64% for predicting no change", "least_change_taken_as_resolved": "26%"}, "refractive index": {"bar": "missed, with an error in a change of 4.1% among films, against a bar of 3.5% and 19% for predicting no change", "least_change_taken_as_resolved": "7%"}, "dielectric constant κ": {"bar": "missed, with an error in a change of 37% (45% among films), against a bar of 15% and 90% for predicting no change", "least_change_taken_as_resolved": "57%"}, "mean bond length": {"bar": "missed, with an error in a change of 2.7% among films, against a bar of 2% and 22% for predicting no change", "least_change_taken_as_resolved": "4%"}, "mean coordination number": {"bar": "missed, with an error in a change of 13% (15% among films), against a bar of 10% and 69% for predicting no change", "least_change_taken_as_resolved": "17%"}}}, "atoms_in_the_cell": {"In": 16, "O": 52, "Zn": 28}, "density_g_per_cm3": 6.016, "youngs_modulus_gpa": 88.556, "mean_coordination": 4.568, "mean_bond_length_angstrom": 2.057, "formation_energy_ev_per_atom": -1.623, "bulk_modulus_gpa": 99.925, "shear_modulus_gpa": 32.743, "failures": [], "structure_from_the_learned_potential": {"cubic_cell_side_angstrom": 10.778, "positions_angstrom": {"In": [[3.115, 7.506, 5.446], [0.142, 5.719, 5.827], [0.489, 7.945, 8.318], [10.071, 3.323, 3.612], [8.341, 8.327, 6.486], [1.363, 0.812, 9.141], [5.063, 2.494, 6.358], [10.724, 8.703, 4.176], [7.329, 4.866, 0.737], [8.635, 0.177, 8.234], [10.3, 6.017, 0.822], [7.866, 0.432, 4.967], [0.343, 4.014, 8.561], [3.274, 8.846, 9.602], [8.477, 6.163, 3.702], [9.643, 1.944, 0.492]], "O": [[5.5, 3.69, 10.217], [1.198, 7.553, 6.247], [1.575, 4.497, 6.794], [5.658, 0.854, 5.203], [10.116, 0.702, 9.686], [9.262, 8.881, 8.328], [9.07, 4.835, 2.193], [0.627, 1.904, 4.669], [9.199, 4.553, 5.179], [8.588, 3.721, 8.43], [1.873, 8.086, 3.633], [7.813, 2.884, 0.554], [5.333, 1.58, 2.037], [4.925, 10.26, 10.697], [1.591, 5.917, 1.097], [6.407, 3.967, 6.442], [4.653, 7.141, 10.127], [7.644, 9.488, 3.804], [0.81, 2.034, 7.556], [3.078, 3.563, 1.983], [8.75, 1.53, 6.615], [10.605, 7.893, 10.498], [9.616, 7.548, 2.465], [9.872, 10.012, 5.591], [8.432, 6.148, 10.373], [3.492, 5.88, 4.09], [8.294, 2.125, 3.812], [2.472, 9.374, 0.7], [6.575, 6.675, 4.389], [4.209, 1.684, 8.041], [6.99, 0.906, 9.26], [3.501, 2.677, 4.984], [2.276, 7.069, 8.942], [2.941, 0.28, 2.855], [4.35, 6.411, 6.883], [0.877, 4.865, 3.948], [2.573, 1.726, 10.545], [5.914, 4.814, 2.14], [7.414, 8.841, 0.51], [7.148, 6.822, 7.485], [7.212, 10.006, 6.737], [0.259, 2.296, 1.983], [2.552, 4.383, 9.369], [10.742, 10.053, 2.512], [4.839, 8.045, 2.342], [9.497, 7.25, 5.2], [4.758, 9.247, 8.064], [10.296, 5.96, 7.945], [8.328, 0.45, 1.369], [10.734, 3.849, 10.585], [1.699, 9.724, 8.482], [4.434, 8.99, 4.935]], "Zn": [[5.272, 9.969, 6.318], [6.04, 5.787, 6.043], [6.816, 0.002, 0.293], [1.844, 2.737, 5.998], [5.424, 7.368, 8.306], [2.927, 6.014, 10.497], [8.699, 8.153, 10.106], [1.864, 6.273, 2.917], [2.901, 5.548, 7.805], [1.08, 0.84, 3.022], [5.991, 8.616, 3.839], [10.586, 0.947, 6.121], [5.192, 0.226, 8.851], [8.403, 5.643, 8.438], [4.842, 3.367, 1.326], [0.619, 9.068, 0.994], [3.61, 0.534, 0.984], [5.6, 8.254, 0.604], [4.366, 1.247, 3.73], [3.846, 2.968, 9.477], [7.102, 2.873, 9.425], [8.282, 3.424, 6.483], [1.607, 3.388, 0.823], [2.786, 4.05, 3.789], [7.223, 1.885, 2.268], [8.675, 9.421, 2.116], [5.055, 6.186, 3.052], [3.193, 9.109, 2.61]]}}, "structure_relaxed_by_dft": {"cubic_cell_side_angstrom": 10.749, "positions_angstrom": {"In": [[3.101, 7.491, 5.432], [0.139, 5.714, 5.811], [0.484, 7.929, 8.298], [10.053, 3.32, 3.594], [8.307, 8.302, 6.456], [1.364, 0.803, 9.132], [5.058, 2.492, 6.333], [10.688, 8.684, 4.166], [7.3, 4.851, 0.731], [8.606, 0.17, 8.217], [10.265, 5.996, 0.796], [7.855, 0.43, 4.957], [0.3, 3.993, 8.531], [3.263, 8.808, 9.576], [8.444, 6.141, 3.681], [9.626, 1.934, 0.504]], "O": [[5.503, 3.708, 10.186], [1.188, 7.553, 6.228], [1.552, 4.482, 6.78], [5.661, 0.859, 5.181], [10.087, 0.698, 9.661], [9.235, 8.853, 8.292], [9.049, 4.815, 2.177], [0.625, 1.906, 4.66], [9.176, 4.547, 5.159], [8.612, 3.707, 8.404], [1.863, 8.071, 3.626], [7.797, 2.876, 0.549], [5.326, 1.552, 2.014], [4.907, 10.223, 10.672], [1.582, 5.91, 1.085], [6.396, 3.961, 6.456], [4.645, 7.097, 10.108], [7.632, 9.453, 3.806], [0.806, 2.021, 7.546], [3.082, 3.59, 1.963], [8.718, 1.523, 6.607], [10.57, 7.868, 10.46], [9.585, 7.524, 2.441], [9.842, 9.988, 5.581], [8.389, 6.136, 10.336], [3.473, 5.863, 4.088], [8.277, 2.134, 3.815], [2.455, 9.356, 0.684], [6.556, 6.668, 4.379], [4.196, 1.68, 8.011], [6.969, 0.904, 9.246], [3.498, 2.668, 4.969], [2.265, 7.041, 8.917], [2.937, 0.269, 2.853], [4.331, 6.392, 6.859], [0.874, 4.856, 3.933], [2.57, 1.725, 10.527], [5.929, 4.769, 2.18], [7.397, 8.824, 0.509], [7.123, 6.806, 7.458], [7.182, 9.978, 6.728], [0.282, 2.301, 1.974], [2.536, 4.354, 9.353], [10.71, 10.03, 2.511], [4.827, 8.012, 2.332], [9.466, 7.23, 5.174], [4.737, 9.214, 8.047], [10.262, 5.958, 7.923], [8.314, 0.451, 1.383], [10.689, 3.859, 10.559], [1.702, 9.699, 8.448], [4.406, 8.982, 4.918]], "Zn": [[5.245, 9.952, 6.307], [6.017, 5.77, 6.024], [6.789, 0.015, 0.314], [1.848, 2.722, 5.996], [5.413, 7.335, 8.288], [2.929, 5.983, 10.471], [8.661, 8.131, 10.06], [1.855, 6.267, 2.9], [2.89, 5.519, 7.784], [1.082, 0.836, 3.018], [5.97, 8.6, 3.832], [10.566, 0.944, 6.12], [5.177, 0.223, 8.833], [8.369, 5.631, 8.404], [4.841, 3.348, 1.322], [0.607, 9.031, 1.0], [3.601, 0.534, 0.986], [5.591, 8.234, 0.595], [4.362, 1.225, 3.72], [3.849, 2.957, 9.455], [7.106, 2.865, 9.389], [8.273, 3.415, 6.454], [1.609, 3.409, 0.802], [2.767, 4.032, 3.781], [7.207, 1.896, 2.27], [8.653, 9.386, 2.107], [5.036, 6.156, 3.045], [3.183, 9.075, 2.589]]}}, "run_times": ["melt and quench on the learned potential PET-MAD-S 1.6, 6 runs (96 to 103 atoms): 2,367 to 6,053 s each on 16 vCPUs (AMD EPYC, Intel Xeon).", "r²SCAN+rVV10 relaxation in VASP, 6 runs (96 to 103 atoms): 803 to 4,917 s each on 16 vCPUs (AMD EPYC, Intel Xeon).", "r²SCAN response to a field in VASP, 4 runs (103 atoms): 1,888 to 3,755 s each on 16 vCPUs (AMD EPYC, Intel Xeon).", "r²SCAN+rVV10 force constants in VASP, 4 runs (103 atoms): 1,433 to 5,936 s each on 16 vCPUs (AMD EPYC, Intel Xeon).", "r²SCAN+rVV10 elastic constants in VASP, 6 runs (96 to 103 atoms): 2,633 to 9,313 s each on 16 vCPUs (AMD EPYC, Intel Xeon).", "HSE06 levels in VASP, 4 runs (103 atoms): 386 to 489 s each on 16 vCPUs (AMD EPYC, Intel Xeon).", "r²SCAN optical spectrum in VASP, 4 runs (103 atoms): 1,529 to 3,874 s each on 16 vCPUs (AMD EPYC, Intel Xeon).", "r²SCAN response to a field in VASP (again, by damped steps, as the Born charges had missed their sum rule) (103 atoms): 3,938 s on 16 vCPUs (AMD EPYC)."]}